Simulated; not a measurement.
{"material": "Cmcm HfSi₂(021) on P4₂/mnm IrO₂(100)", "family": "joints between two conductors", "design": {"substrate": "IrO2", "film": "HfSi2", "fit": 1}, "method": "One abrupt interface between two stoichiometric slabs in vacuum, at 0 K, with the film strained to the substrate. Indices are on the axes of each space group's standard setting. Each crystal was relaxed beforehand in r²SCAN+rVV10 in VASP. The learned potential PET-MAD ranked its faces and endings, and with D3 chose the arrangement, and but for magnetic metals and some other magnets set the film's thinning and inner displacements and each slab's far face, which DFT holds as they are. r²SCAN+rVV10 in our DFT code (PAW, 480 eV, dipole correction) relaxed up to 6 Å on each side of the interface, and the same atoms of each slab alone, for up to three pairs of endings. The values are those of the pair with the highest work of separation less the cost of its two cuts, which is the potential's less what the bare slabs gain in DFT.", "check_against_measurements": {"summary": "The works were compared with published values for 30 pairs. The 6 pairs of solid elements, whose values rest on estimated surface energies, were 0.27 J/m² off (root mean square), but the 24 of a metal on a carbide, nitride or boride, mostly measured as liquid drops and then raised by 28% (the median by which the solid metals' calculated surface energies exceed their liquids' measured surface tensions), were 1.3 J/m² too high on average, and their differences hardly beat predicting none (1.15 against 1.26 J/m²). The work functions of 41 faces, nearly all of elements, were 0.31 eV off, and 0.11 eV too low on average. Works between other compounds, and the distance, are unchecked. About a fifth of the library was added after this comparison: most of its magnets, ordered alloys and semimetals, every crystal of over 24 atoms, and those with Pr, Nd or a noble gas.", "properties": {"work of separation": {"bar": "missed, with an error in a change of 1.18 J/m², against a bar of 0.45 and 1.44 for predicting no change", "least_change_taken_as_resolved": "1.45 J/m²"}, "contact potential": {"bar": "missed, with an error in a change of 0.41 eV, against a bar of 0.30 and 0.82 for predicting no change", "least_change_taken_as_resolved": "0.45 eV"}}}, "warnings": ["Nothing tests how far the two crystals would react in time, or whether this interface could be grown. Other faces, endings or oxygen contents can give very different values."], "caution": "Some of these results are doubtful; see the notes after them.", "substrate": {"formula": "IrO2", "space_group": "P4_2/mnm", "lattice_lengths_A": [4.47, 4.47, 3.159], "face": "(100)", "cells_in_the_ending": 1, "outer_planes_before_relaxing": "O, Ir at 0.9 Å, O at 1.7 Å, O at 2.2 Å", "on_the_relaxed_bare_face": "each element's outermost atom lies at a depth of 0.0 Å for O and 0.9 Å for Ir", "bare_work_function_eV": 6.16}, "film": {"formula": "HfSi2", "space_group": "Cmcm", "lattice_lengths_A": [3.649, 14.542, 3.638], "face": "(021)", "cells_in_the_ending": 1, "outer_planes_before_relaxing": "Si, Si at 0.3 Å, Hf₂ at 1.2 Å, Si at 2.0 Å", "on_the_relaxed_bare_face": "each element's outermost atom lies at a depth of 0.0 Å for Si and 1.1 Å for Hf", "note": "The lattice lengths are the unstrained crystal's, and the bare levels the strained film's.", "bare_work_function_eV": 4.79}, "fit": "3 cells of HfSi₂(021) on 6 of IrO₂(100), with [31-2] along [001], in 84.7 Å² and 180 atoms; the film is strained by +0.0% and −4.8% in the plane and +1.3% along its normal", "values": {"work_of_separation_J_per_m2": 4.48, "shortest_distance_across_A": 1.64, "contact_potential_eV": -1.37}, "standard_errors": {}, "definitions": {"work_of_separation_J_per_m2": "The energy to part the interface into two relaxed slabs, with the film still strained.", "shortest_distance_across_A": "The shortest distance between an atom of the substrate and one of the film.", "contact_potential_eV": "The film's work function less the substrate's, on the bare faces that join."}, "search": ["the learned potential PET-MAD, with D3's dispersion, relaxed 32 placings, and has a work of separation of 4.50 J/m² for this one", "IrO₂ ends, before relaxing and in one cell of its face, in O, Ir at 0.9 Å, O at 1.7 Å, O at 2.2 Å", "HfSi₂ ends, before relaxing and in one cell of its face, in Si, Si at 0.3 Å, Hf₂ at 1.2 Å, Si at 2.0 Å"], "other_endings": [], "bonding": "shortest distance across 1.64 Å (Si–O, the film's atom first); contacts within 1.17 times their covalent radii and 0.7 Å of both atoms' shortest: Si–O 10.6 per nm² at 1.64–1.86 Å, Hf–O 4.7 per nm² at 2.00–2.21 Å, Si–Ir 7.1 per nm² at 2.24–2.52 Å, Hf–Ir 2.4 per nm² at 2.52–2.66 Å", "structure": {"cell_A": [[-9.477, 0.0, 0.0], [-3.159, -8.94, 0.0], [0.0, 0.0, 40.32]], "symbols": "O Ir O O Ir O O Ir O O Ir O O Ir O O Ir O O Ir O O Ir O O Ir O O Ir O O Ir O O Ir O O Ir O O Ir O O Ir O O Ir O O Ir O O Ir O O Ir O O Ir O O Ir O O Ir O O Ir O O Ir O O Ir O O Ir O O Ir O O Ir O O Ir O O Ir O O Ir O O Ir O O Ir O O Ir O O Ir O O Ir O Si Si Hf Hf Si Si Si Si Hf Hf Si Si Si Si Hf Hf Si Si Si Si Hf Hf Si Si Si Si Hf Hf Si Si Si Si Hf Hf Si Si Si Si Hf Hf Si Si Si Si Hf Hf Si Si Si Si Hf Hf Si Si Si Si Hf Hf Si Si Si Si Hf Hf Si Si Si Si Hf Hf Si Si", "substrate_atoms": 108, "positions_from_the_learned_potential_A": [[-9.48, -2.81, 7.04], [-7.9, -2.27, 8.05], [-9.48, -1.35, 8.89], [-7.9, -3.58, 9.44], [-9.48, -4.46, 10.29], [-7.9, -0.86, 11.16], [-9.48, -3.09, 11.68], [-7.9, -2.24, 12.54], [-9.48, -1.38, 13.4], [-7.9, -3.62, 13.92], [-9.48, -4.46, 14.79], [-7.9, -0.89, 15.64], [-9.48, -3.12, 16.25], [-7.87, -2.24, 17.05], [-9.46, -1.41, 18.19], [-7.86, -3.58, 18.57], [-9.48, -4.54, 19.42], [-7.72, -1.51, 20.19], [-6.32, -2.81, 7.04], [-4.74, -2.27, 8.05], [-6.32, -1.35, 8.89], [-4.74, -3.58, 9.44], [-6.32, -4.46, 10.29], [-4.74, -0.86, 11.16], [-6.32, -3.09, 11.68], [-4.74, -2.24, 12.54], [-6.32, -1.38, 13.4], [-4.74, -3.62, 13.92], [-6.32, -4.47, 14.78], [-4.73, -0.91, 15.65], [-6.31, -3.11, 16.19], [-4.72, -2.24, 17.1], [-6.28, -1.35, 17.83], [-4.76, -3.55, 18.6], [-6.29, -4.59, 19.38], [-4.72, -0.96, 20.09], [-9.48, -7.28, 7.04], [-7.9, -6.74, 8.05], [-9.48, -5.82, 8.89], [-7.9, -8.05, 9.44], [-9.48, -8.93, 10.29], [-7.9, -5.33, 11.16], [-9.48, -7.56, 11.68], [-7.9, -6.71, 12.54], [-9.48, -5.85, 13.4], [-7.9, -8.09, 13.92], [-6.31, -0.02, 14.79], [-7.9, -5.34, 15.61], [-9.48, -7.57, 16.13], [-7.94, -6.72, 17.01], [-9.51, -5.79, 17.79], [-8.01, -8.01, 18.46], [-9.5, -8.94, 19.31], [-7.9, -5.68, 20.09], [-3.16, -2.81, 7.04], [-1.58, -2.27, 8.05], [-3.16, -1.35, 8.89], [-1.58, -3.58, 9.44], [-3.16, -4.46, 10.29], [-1.58, -0.86, 11.16], [-3.16, -3.09, 11.68], [-1.58, -2.24, 12.54], [-3.16, -1.38, 13.4], [-1.58, -3.62, 13.92], [-3.15, -4.46, 14.78], [-1.58, -0.89, 15.69], [-3.14, -3.12, 16.24], [-1.6, -2.25, 17.15], [-3.15, -1.34, 18.0], [-1.6, -3.51, 18.68], [-3.2, -4.47, 19.4], [-0.85, -1.69, 20.77], [-6.32, -7.28, 7.04], [-4.74, -6.74, 8.05], [-6.32, -5.82, 8.89], [-4.74, -8.05, 9.44], [-6.32, -8.93, 10.29], [-4.74, -5.33, 11.16], [-6.32, -7.56, 11.68], [-4.74, -6.71, 12.54], [-6.32, -5.85, 13.4], [-4.74, -8.09, 13.92], [-3.16, -0.03, 14.8], [-4.74, -5.34, 15.58], [-6.34, -7.6, 16.18], [-4.76, -6.68, 16.95], [-6.33, -5.83, 17.75], [-4.79, -7.91, 18.52], [-6.31, -8.8, 19.55], [-4.77, -5.65, 20.16], [-3.16, -7.28, 7.04], [-11.06, -6.74, 8.05], [-3.16, -5.82, 8.89], [-11.06, -8.05, 9.44], [-3.16, -8.93, 10.29], [-11.06, -5.33, 11.16], [-3.16, -7.56, 11.68], [-11.06, -6.71, 12.54], [-3.16, -5.85, 13.4], [-11.06, -8.09, 13.92], [-9.48, -0.02, 14.8], [-11.06, -5.31, 15.6], [-3.17, -7.58, 16.15], [-11.05, -6.69, 16.96], [-3.16, -5.78, 17.75], [-11.0, -8.12, 18.24], [-11.77, -7.71, 20.12], [-11.09, -5.59, 20.08], [-3.29, -1.14, 33.28], [-6.18, -3.18, 32.83], [-0.9, -1.68, 32.17], [-3.57, -3.57, 31.97], [-5.72, -5.09, 31.29], [-3.13, -1.02, 30.93], [-4.9, -2.27, 30.03], [-9.56, -1.1, 29.6], [-2.21, -2.6, 28.94], [-4.93, -4.53, 28.64], [-1.8, -0.08, 27.97], [-4.4, -1.92, 27.64], [-6.14, -3.15, 26.7], [-1.36, -2.01, 26.35], [-3.51, -3.49, 25.71], [-4.14, -8.4, 25.42], [-3.07, -0.98, 24.67], [-5.68, -2.93, 24.27], [-9.49, -1.02, 23.49], [-2.76, -2.95, 23.11], [-4.85, -4.5, 21.99], [-2.16, -0.47, 22.0], [-4.46, -1.9, 21.45], [-7.7, -3.22, 20.42], [-8.56, -7.1, 33.28], [-8.29, -0.2, 32.83], [-6.16, -7.64, 32.17], [-5.68, -0.59, 31.97], [-7.83, -2.11, 31.29], [-8.39, -6.98, 30.93], [-10.17, -8.23, 30.03], [-5.35, -7.06, 29.6], [-7.47, -8.56, 28.94], [-7.04, -1.55, 28.64], [-7.07, -6.04, 27.97], [-9.66, -7.88, 27.64], [-8.25, -0.17, 26.7], [-6.66, -7.97, 26.35], [-5.59, -0.58, 25.67], [-6.23, -5.45, 25.36], [-8.33, -6.97, 24.64], [-10.88, -8.78, 24.39], [-5.3, -6.97, 23.24], [-4.78, -0.03, 23.06], [-6.98, -1.51, 22.51], [-7.51, -6.48, 21.86], [-9.73, -7.94, 21.52], [-9.3, -0.91, 19.75], [-10.66, -4.12, 33.28], [-4.08, -6.16, 32.83], [-8.27, -4.66, 32.17], [-10.95, -6.55, 31.97], [-3.61, -8.07, 31.29], [-10.5, -4.0, 30.93], [-2.8, -5.25, 30.03], [-7.46, -4.08, 29.6], [-9.58, -5.58, 28.94], [-2.82, -7.51, 28.64], [-9.18, -3.06, 27.97], [-2.29, -4.9, 27.64], [-4.04, -6.13, 26.7], [-8.75, -5.02, 26.33], [-10.89, -6.48, 25.66], [-8.32, -2.51, 25.39], [-10.48, -3.95, 24.71], [-3.66, -5.71, 24.33], [-7.39, -4.12, 23.2], [-9.99, -5.92, 23.07], [-2.74, -7.44, 22.63], [-9.72, -3.23, 22.16], [-2.19, -4.9, 21.58], [-4.56, -7.37, 20.09]], "relaxed_positions_A": [[-9.48, -2.81, 7.04], [-7.9, -2.27, 8.05], [-9.48, -1.35, 8.89], [-7.9, -3.58, 9.44], [-9.48, -4.46, 10.29], [-7.9, -0.86, 11.16], [-9.48, -3.09, 11.68], [-7.9, -2.24, 12.54], [-9.48, -1.38, 13.4], [-7.9, -3.62, 13.92], [-9.48, -4.45, 14.79], [-7.9, -0.87, 15.63], [-9.48, -3.1, 16.24], [-7.87, -2.22, 17.04], [-9.45, -1.4, 18.16], [-7.84, -3.56, 18.57], [-9.43, -4.55, 19.4], [-7.69, -1.49, 20.18], [-6.32, -2.81, 7.04], [-4.74, -2.27, 8.05], [-6.32, -1.35, 8.89], [-4.74, -3.58, 9.44], [-6.32, -4.46, 10.29], [-4.74, -0.86, 11.16], [-6.32, -3.09, 11.68], [-4.74, -2.24, 12.54], [-6.32, -1.38, 13.4], [-4.74, -3.62, 13.92], [-6.32, -4.46, 14.77], [-4.73, -0.89, 15.64], [-6.31, -3.1, 16.17], [-4.71, -2.24, 17.07], [-6.28, -1.35, 17.83], [-4.73, -3.54, 18.58], [-6.27, -4.59, 19.35], [-4.73, -1.0, 20.05], [-9.48, -7.28, 7.04], [-7.9, -6.74, 8.05], [-9.48, -5.82, 8.89], [-7.9, -8.05, 9.44], [-9.48, -8.93, 10.29], [-7.9, -5.33, 11.16], [-9.48, -7.56, 11.68], [-7.9, -6.71, 12.54], [-9.48, -5.85, 13.4], [-7.9, -8.09, 13.92], [-6.32, -0.02, 14.78], [-7.89, -5.33, 15.61], [-9.48, -7.54, 16.1], [-7.94, -6.72, 17.0], [-9.52, -5.79, 17.75], [-8.01, -8.02, 18.39], [-9.48, -8.9, 19.3], [-7.87, -5.73, 20.01], [-3.16, -2.81, 7.04], [-1.58, -2.27, 8.05], [-3.16, -1.35, 8.89], [-1.58, -3.58, 9.44], [-3.16, -4.46, 10.29], [-1.58, -0.86, 11.16], [-3.16, -3.09, 11.68], [-1.58, -2.24, 12.54], [-3.16, -1.38, 13.4], [-1.58, -3.62, 13.92], [-3.15, -4.45, 14.77], [-1.58, -0.88, 15.68], [-3.13, -3.1, 16.22], [-1.58, -2.25, 17.13], [-3.15, -1.36, 17.96], [-1.57, -3.52, 18.63], [-3.15, -4.49, 19.32], [-0.81, -1.7, 20.73], [-6.32, -7.28, 7.04], [-4.74, -6.74, 8.05], [-6.32, -5.82, 8.89], [-4.74, -8.05, 9.44], [-6.32, -8.93, 10.29], [-4.74, -5.33, 11.16], [-6.32, -7.56, 11.68], [-4.74, -6.71, 12.54], [-6.32, -5.85, 13.4], [-4.74, -8.09, 13.92], [-3.16, -0.02, 14.79], [-4.74, -5.32, 15.57], [-6.34, -7.59, 16.16], [-4.76, -6.68, 16.94], [-6.33, -5.82, 17.74], [-4.77, -7.93, 18.49], [-6.26, -8.84, 19.52], [-4.75, -5.65, 20.16], [-3.16, -7.28, 7.04], [-11.06, -6.74, 8.05], [-3.16, -5.82, 8.89], [-11.06, -8.05, 9.44], [-3.16, -8.93, 10.29], [-11.06, -5.33, 11.16], [-3.16, -7.56, 11.68], [-11.06, -6.71, 12.54], [-3.16, -5.85, 13.4], [-11.06, -8.09, 13.92], [-9.48, -0.01, 14.79], [-11.07, -5.3, 15.6], [-3.17, -7.57, 16.14], [-11.05, -6.7, 16.94], [-3.17, -5.79, 17.76], [-11.01, -8.12, 18.23], [-11.8, -7.69, 20.14], [-11.04, -5.61, 20.05], [-3.3, -1.14, 33.31], [-6.19, -3.19, 32.87], [-0.9, -1.68, 32.21], [-3.58, -3.58, 32.0], [-5.73, -5.1, 31.33], [-3.14, -1.03, 30.96], [-4.91, -2.28, 30.06], [-9.57, -1.11, 29.64], [-2.22, -2.61, 28.97], [-4.94, -4.53, 28.67], [-1.81, -0.08, 28.01], [-4.41, -1.92, 27.67], [-6.15, -3.16, 26.74], [-1.4, -2.02, 26.38], [-3.53, -3.51, 25.7], [-4.14, -8.4, 25.45], [-3.07, -0.99, 24.68], [-5.71, -2.9, 24.32], [-9.53, -1.06, 23.53], [-2.74, -2.94, 23.08], [-4.85, -4.48, 22.03], [-2.14, -0.48, 21.94], [-4.46, -1.85, 21.46], [-7.67, -3.18, 20.39], [-8.56, -7.1, 33.31], [-8.3, -0.21, 32.87], [-6.17, -7.64, 32.21], [-5.69, -0.6, 32.0], [-7.83, -2.12, 31.33], [-8.4, -6.99, 30.96], [-10.18, -8.24, 30.06], [-5.36, -7.07, 29.64], [-7.48, -8.57, 28.97], [-7.05, -1.55, 28.67], [-7.08, -6.04, 28.01], [-9.67, -7.88, 27.67], [-8.26, -0.18, 26.74], [-6.66, -7.98, 26.36], [-5.59, -0.57, 25.67], [-6.24, -5.44, 25.4], [-8.34, -6.94, 24.7], [-10.92, -8.81, 24.42], [-5.35, -7.03, 23.3], [-4.79, 0.02, 23.03], [-7.02, -1.48, 22.52], [-7.53, -6.41, 21.85], [-9.71, -7.95, 21.53], [-9.29, -0.89, 19.72], [-10.67, -4.12, 33.31], [-4.08, -6.17, 32.87], [-8.28, -4.66, 32.21], [-10.95, -6.56, 32.0], [-3.62, -8.08, 31.33], [-10.51, -4.01, 30.96], [-2.81, -5.26, 30.06], [-7.47, -4.09, 29.64], [-9.59, -5.59, 28.97], [-2.83, -7.51, 28.67], [-9.18, -3.06, 28.01], [-2.3, -4.9, 27.67], [-4.05, -6.14, 26.74], [-8.77, -5.02, 26.37], [-10.9, -6.5, 25.67], [-8.33, -2.51, 25.42], [-10.48, -3.96, 24.71], [-3.69, -5.76, 24.35], [-7.42, -4.11, 23.27], [-10.02, -5.93, 23.07], [-2.75, -7.46, 22.62], [-9.71, -3.24, 22.12], [-2.17, -4.92, 21.53], [-4.56, -7.35, 20.06]], "largest_force_eV_per_A": 0.065}, "notes_on_the_results": {"warnings": ["The joined cell has rearranged, moving an atom of Ir in IrO₂ by 1.7 Å and an atom of Si in HfSi₂ by 1.4 Å, and another search could end elsewhere.", "The crystals have begun to react or mix, and the values include that. These atoms have lost at least half of their shortest bonds to their own crystal, and are bonded to the other: 2 O of IrO₂ (from Ir to Si) and 1 Ir of IrO₂ (from O to Si)."]}, "run_times": ["structure search with the learned potential PET-MAD and D3 (180 atoms): 302 s on 16 vCPUs (Intel Xeon).", "r²SCAN+rVV10 relaxation of a slab in our DFT code, 3 runs (72 to 180 atoms): 97 to 633 s each on 16 vCPUs (Intel Xeon).", "r²SCAN+rVV10 single point of a slab in our DFT code, 3 runs (72 to 180 atoms): 69 to 718 s each on 16 vCPUs (AMD EPYC, Intel Xeon)."]}